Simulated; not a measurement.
{"material": "amorphous Pr₂Si₂O₇ on GaP", "family": "amorphous insulators on silicon, germanium and other cubic channels", "design": {"channel": "GaP", "host": "Pr", "guest": "Si", "share": 0.5, "nitrogen": 0}, "what": "one periodic stack of amorphous Pr₂Si₂O₇ and GaP(001), with two interfaces", "formula": "Ga48Pr22O89P40Si22", "method": "A stack is periodic, with two abrupt interfaces on GaP(001), and has no native oxide, interlayer, hydrogen or fixed charge. Both of the channel's faces end in Ga. The insulator has just enough extra anions to take the electrons of the faces' cut bonds. The insulator was melted and quenched between the faces by the learned potential PET-MAD, with every mass set to 25 u, under restraints that keep the channel whole, its back bonds free of anions, the anions apart and the film unpolarised. Then r²SCAN relaxed it for up to about eight steps at one k-point, with the channel's inner planes held, and lined up the two sides by the potentials at their atoms. The insulator's edges are medians over 6 cells of the glass alone, which PET-MAD quenched and r²SCAN relaxed. They are from PBE0 with 1/ε∞ of exact exchange, in one snapshot of PET-MAD's zero-point and 300 K vibrations. The channel's edges are HSE06's at r²SCAN's lattice, with the valence edge raised as spin–orbit coupling raises r²SCAN's. The code is our DFT code, but for the channel's lattice and spin–orbit shift and the glass's ε∞, which are VASP's.", "check_against_measurements": {"summary": "This method failed its check, against internal photoemission from one group on 12 channels and photoemission from seven groups on silicon. Between channels, a change in the insulator's conduction edge over the channel's valence edge was 0.68 eV off (root mean square), where 0.5 was allowed and predicting no change gives 0.70. A change of insulator was 0.69 eV off for electrons, against 0.64, and 0.87 for holes, against 0.92. Without silica, both were about twice as far off as predicting no change. Against internal photoemission, the conduction edges of insulators other than silica lay 0.5 eV too low on silicon, on average, and 0.5 eV too high on germanium. Barriers for holes were 0.7 eV too high on average, and Al₂O₃'s and HfO₂'s on silicon 0.9 to 2.3 eV too high. Nine of the alloy channels weren't compared, SiGe among them. The channel's gap, which the barrier for electrons subtracts, is unchecked, as are the density, the permittivity and the bonds.", "properties": {}}, "known_limit": "Where our DFT code holds a lanthanide's 4f shell in the core, it uses pslibrary's PAW files with an added f projector. That projector was set by agreement with VASP, so a repeat in VASP isn't wholly independent.", "caveats": ["The potential feels no long-range field, and it sets where the ions near the interface end up, and so the interface's dipole. Melting eight pairs again in r²SCAN moved their mean barriers by up to 0.7 eV, and the standard errors leave that out.", "A stack has a gap if r²SCAN gives it over 0.3 eV at its one k-point. The others are averaged in, and the mean is unsound if they are the majority.", "The learned potential treated Pr as La. DFT has Pr with its 4f shell in the core, so the edges leave out any 4f levels.", "By our own rule, a cell is partly crystallised if its cations' strongest Bragg peak is over half a perfect crystal's. Glassy ones have 0.15 to 0.4 of it, and some lie between.", "The hybrid's gaps of these glasses can miss those of real films by about 2 eV either way. Silica's is 9.9 eV against a measured 8.9 (Afanas'ev and Stesmans, 2000)."], "this_stack": {"electron_barrier_ev": 2.063, "hole_barrier_ev": 2.463, "r2scan_gap_at_one_k_point_ev": 2.444}, "mean_of_all_stacks": {"electron_barrier_ev": 2.136, "hole_barrier_ev": 2.391, "percent_with_a_gap": 100.0}, "partly_crystallised": false, "strongest_bragg_peak_of_the_cations": 0.287, "mean_atom_of_the_channel_faces": {"bonds_to_insulator_anions": 2.0, "bonds_to_insulator_cations": 0.062, "bonds_along_the_face": 0.0, "share_with_under_four_bonds": 0.0}, "largest_force_left_ev_angstrom": 0.107, "quench_ps": 13.8, "structure_from_learned_potential": {"lattice_angstrom": [[10.9, 0.0, 0.0], [0.0, 10.9, 0.0], [0.0, 0.0, 31.965]], "sites_fractional": [["Ga", 0.0048, 0.0045, 0.4221], ["Ga", 0.2412, 0.2102, 0.4285], ["Ga", 0.9993, 0.492, 0.4252], ["Ga", 0.2245, 0.7212, 0.4302], ["Ga", 0.5367, 0.0314, 0.4228], ["Ga", 0.7723, 0.2769, 0.4184], ["Ga", 0.5082, 0.5211, 0.4277], ["Ga", 0.7372, 0.7363, 0.4281], ["P", 0.1349, 0.3661, 0.3877], ["P", 0.3821, 0.1216, 0.3827], ["P", 0.1243, 0.8656, 0.3846], ["P", 0.3697, 0.6276, 0.3849], ["P", 0.6232, 0.3871, 0.3833], ["P", 0.879, 0.1275, 0.3813], ["P", 0.6319, 0.8764, 0.3843], ["P", 0.876, 0.626, 0.3856], ["Ga", 0.0076, 0.2529, 0.3409], ["Ga", 0.25, 0.9942, 0.3414], ["Ga", 0.9986, 0.749, 0.341], ["Ga", 0.2511, 0.4981, 0.3424], ["Ga", 0.5028, 0.255, 0.3408], ["Ga", 0.7519, 0.0016, 0.34], ["Ga", 0.4972, 0.7518, 0.3421], ["Ga", 0.7511, 0.5048, 0.3407], ["P", 0.125, 0.125, 0.2984], ["P", 0.375, 0.375, 0.2984], ["P", 0.125, 0.625, 0.2984], ["P", 0.375, 0.875, 0.2984], ["P", 0.625, 0.125, 0.2984], ["P", 0.875, 0.375, 0.2984], ["P", 0.625, 0.625, 0.2984], ["P", 0.875, 0.875, 0.2984], ["Ga", 0.0, 0.0, 0.2558], ["Ga", 0.25, 0.25, 0.2558], ["Ga", 0.0, 0.5, 0.2558], ["Ga", 0.25, 0.75, 0.2558], ["Ga", 0.5, 0.0, 0.2558], ["Ga", 0.75, 0.25, 0.2558], ["Ga", 0.5, 0.5, 0.2558], ["Ga", 0.75, 0.75, 0.2558], ["P", 0.125, 0.375, 0.2131], ["P", 0.375, 0.125, 0.2131], ["P", 0.125, 0.875, 0.2131], ["P", 0.375, 0.625, 0.2131], ["P", 0.625, 0.375, 0.2131], ["P", 0.875, 0.125, 0.2131], ["P", 0.625, 0.875, 0.2131], ["P", 0.875, 0.625, 0.2131], ["Ga", 0.0, 0.25, 0.1705], ["Ga", 0.25, 0.0, 0.1705], ["Ga", 0.0, 0.75, 0.1705], ["Ga", 0.25, 0.5, 0.1705], ["Ga", 0.5, 0.25, 0.1705], ["Ga", 0.75, 0.0, 0.1705], ["Ga", 0.5, 0.75, 0.1705], ["Ga", 0.75, 0.5, 0.1705], ["P", 0.125, 0.125, 0.1279], ["P", 0.375, 0.375, 0.1279], ["P", 0.125, 0.625, 0.1279], ["P", 0.375, 0.875, 0.1279], ["P", 0.625, 0.125, 0.1279], ["P", 0.875, 0.375, 0.1279], ["P", 0.625, 0.625, 0.1279], ["P", 0.875, 0.875, 0.1279], ["Ga", 0.0023, 0.9971, 0.0854], ["Ga", 0.2526, 0.2492, 0.0843], ["Ga", 0.9991, 0.5046, 0.086], ["Ga", 0.2552, 0.7463, 0.0864], ["Ga", 0.4998, 0.0021, 0.0854], ["Ga", 0.7564, 0.2422, 0.0862], ["Ga", 0.5024, 0.4971, 0.0852], ["Ga", 0.751, 0.7497, 0.0837], ["P", 0.1273, 0.3822, 0.0443], ["P", 0.3859, 0.1318, 0.0394], ["P", 0.1266, 0.8661, 0.0447], ["P", 0.3871, 0.6318, 0.0424], ["P", 0.6274, 0.3641, 0.0461], ["P", 0.8854, 0.1238, 0.0411], ["P", 0.6218, 0.877, 0.0419], ["P", 0.8828, 0.6303, 0.04], ["Ga", 0.9815, 0.2876, 0.0023], ["Ga", 0.2681, 0.9815, 0.0083], ["Ga", 0.0334, 0.7292, 0.9955], ["Ga", 0.2433, 0.5234, 0.0052], ["Ga", 0.542, 0.2313, 0.9954], ["Ga", 0.74, 0.0105, 0.0022], ["Ga", 0.4851, 0.7752, 0.9961], ["Ga", 0.7644, 0.4798, 0.0077], ["O", 0.8758, 0.9015, 0.8819], ["Pr", 0.8243, 0.4074, 0.5255], ["O", 0.9366, 0.4903, 0.8993], ["O", 0.1177, 0.3294, 0.6134], ["O", 0.6341, 0.8125, 0.6787], ["O", 0.6565, 0.1267, 0.9714], ["O", 0.6027, 0.732, 0.7527], ["Pr", 0.9269, 0.0682, 0.5983], ["Si", 0.1124, 0.2926, 0.564], ["O", 0.3239, 0.4548, 0.9603], ["Pr", 0.1483, 0.4738, 0.9035], ["Pr", 0.9413, 0.836, 0.8149], ["Si", 0.0186, 0.2169, 0.7108], ["O", 0.6183, 0.3335, 0.6495], ["O", 0.5129, 0.4119, 0.5823], ["Si", 0.1824, 0.8487, 0.5986], ["Pr", 0.177, 0.3987, 0.7782], ["Si", 0.2317, 0.6716, 0.8383], ["O", 0.727, 0.5099, 0.7713], ["O", 0.1416, 0.2824, 0.8354], ["Si", 0.7668, 0.3546, 0.6371], ["O", 0.4568, 0.0555, 0.801], ["Pr", 0.9275, 0.8428, 0.6917], ["O", 0.1767, 0.1507, 0.5636], ["O", 0.8219, 0.4206, 0.6784], ["O", 0.1219, 0.1013, 0.4459], ["Pr", 0.0163, 0.4991, 0.6555], ["O", 0.6219, 0.2303, 0.519], ["O", 0.0672, 0.358, 0.7083], ["O", 0.6397, 0.8073, 0.8388], ["Si", 0.2202, 0.6991, 0.6712], ["O", 0.3565, 0.6767, 0.8119], ["O", 0.8749, 0.3838, 0.4503], ["Si", 0.0633, 0.1628, 0.8466], ["O", 0.3428, 0.3629, 0.8885], ["O", 0.6553, 0.5653, 0.5374], ["Pr", 0.4312, 0.1768, 0.8588], ["O", 0.8085, 0.2142, 0.6329], ["Si", 0.4924, 0.3199, 0.6224], ["O", 0.4151, 0.9811, 0.8903], ["O", 0.0144, 0.8244, 0.9469], ["O", 0.7768, 0.048, 0.5051], ["Pr", 0.7102, 0.1103, 0.6904], ["Pr", 0.6889, 0.5935, 0.6953], ["O", 0.8962, 0.6842, 0.7559], ["Si", 0.3808, 0.4818, 0.6851], ["Pr", 0.4069, 0.3184, 0.5191], ["O", 0.1565, 0.5444, 0.8294], ["O", 0.0277, 0.9309, 0.7517], ["O", 0.5403, 0.0038, 0.4824], ["Pr", 0.2449, 0.1266, 0.6338], ["O", 0.8857, 0.8903, 0.551], ["O", 0.2595, 0.6633, 0.8892], ["Si", 0.6185, 0.8576, 0.7275], ["O", 0.1854, 0.0421, 0.9617], ["O", 0.3555, 0.8682, 0.9769], ["O", 0.9725, 0.2666, 0.5486], ["O", 0.5158, 0.3048, 0.9435], ["Si", 0.8513, 0.9161, 0.5029], ["Si", 0.4071, 0.0361, 0.7554], ["O", 0.621, 0.6116, 0.6164], ["O", 0.2886, 0.7931, 0.4782], ["Si", 0.5558, 0.5567, 0.5751], ["O", 0.0684, 0.263, 0.9511], ["O", 0.4329, 0.6339, 0.563], ["O", 0.6432, 0.1451, 0.8722], ["O", 0.1923, 0.3908, 0.5366], ["Pr", 0.2042, 0.9942, 0.5038], ["O", 0.9185, 0.1905, 0.8501], ["O", 0.6061, 0.2756, 0.7481], ["O", 0.4839, 0.5807, 0.6796], ["Pr", 0.5625, 0.64, 0.8165], ["Si", 0.6118, 0.6124, 0.9319], ["O", 0.5492, 0.7454, 0.9416], ["O", 0.4472, 0.1882, 0.6081], ["O", 0.659, 0.1549, 0.4418], ["Pr", 0.154, 0.6138, 0.5264], ["O", 0.1444, 0.8256, 0.5504], ["Si", 0.1283, 0.0279, 0.7665], ["O", 0.0951, 0.0438, 0.8164], ["Pr", 0.2549, 0.8735, 0.9087], ["Pr", 0.6255, 0.9261, 0.892], ["O", 0.3797, 0.3711, 0.6508], ["Pr", 0.7842, 0.2955, 0.7921], ["Si", 0.9076, 0.9156, 0.9307], ["O", 0.3253, 0.7935, 0.6801], ["O", 0.976, 0.9352, 0.4753], ["Si", 0.8204, 0.533, 0.8734], ["O", 0.7243, 0.6248, 0.8983], ["O", 0.4284, 0.4628, 0.4729], ["O", 0.8043, 0.4369, 0.598], ["O", 0.2487, 0.5495, 0.6801], ["O", 0.6136, 0.8205, 0.5663], ["O", 0.3902, 0.4108, 0.7299], ["O", 0.5113, 0.5249, 0.9082], ["Pr", 0.5292, 0.7634, 0.5072], ["O", 0.1391, 0.7903, 0.8352], ["O", 0.8639, 0.6675, 0.6512], ["Si", 0.6473, 0.1109, 0.4918], ["O", 0.0836, 0.9275, 0.6254], ["O", 0.7437, 0.4124, 0.8577], ["O", 0.9542, 0.5763, 0.5406], ["O", 0.1107, 0.1691, 0.7496], ["O", 0.8561, 0.6183, 0.8317], ["O", 0.7416, 0.9388, 0.737], ["Si", 0.8638, 0.5631, 0.7824], ["Si", 0.4253, 0.4126, 0.9265], ["O", 0.7815, 0.9071, 0.9573], ["O", 0.9485, 0.441, 0.7831], ["O", 0.765, 0.8107, 0.4811], ["O", 0.131, 0.1074, 0.8893], ["O", 0.3188, 0.1761, 0.4788], ["O", 0.4029, 0.3125, 0.7988], ["O", 0.3988, 0.1689, 0.7291], ["O", 0.2659, 0.9852, 0.7548], ["O", 0.3101, 0.9281, 0.5995], ["O", 0.1301, 0.608, 0.9733], ["O", 0.6099, 0.644, 0.4488], ["O", 0.821, 0.9786, 0.6492], ["O", 0.1099, 0.6027, 0.4536], ["O", 0.0524, 0.1348, 0.6705], ["Pr", 0.4809, 0.7897, 0.6273], ["O", 0.6514, 0.5548, 0.975], ["Si", 0.0862, 0.1225, 0.9376], ["O", 0.948, 0.0624, 0.9388], ["Si", 0.4592, 0.2905, 0.7531], ["Pr", 0.8028, 0.7028, 0.5815], ["O", 0.849, 0.3626, 0.9775], ["O", 0.199, 0.7062, 0.6182], ["Pr", 0.7756, 0.2482, 0.9112], ["O", 0.0858, 0.6989, 0.6904], ["O", 0.5026, 0.9558, 0.7267], ["O", 0.8781, 0.1977, 0.7282]]}, "structure_after_r2scan": {"lattice_angstrom": [[10.9, 0.0, 0.0], [0.0, 10.9, 0.0], [0.0, 0.0, 31.965]], "sites_fractional": [["Ga", 0.998, 0.0048, 0.4219], ["Ga", 0.2364, 0.2104, 0.4286], ["Ga", 0.997, 0.4945, 0.4267], ["Ga", 0.2226, 0.7229, 0.432], ["Ga", 0.5322, 0.0318, 0.4228], ["Ga", 0.7705, 0.2784, 0.4191], ["Ga", 0.5051, 0.5211, 0.4279], ["Ga", 0.7333, 0.7383, 0.4276], ["P", 0.1318, 0.3681, 0.3881], ["P", 0.3792, 0.1232, 0.3826], ["P", 0.1211, 0.8656, 0.3852], ["P", 0.3665, 0.6285, 0.3852], ["P", 0.6211, 0.3874, 0.3835], ["P", 0.8754, 0.1292, 0.381], ["P", 0.6286, 0.8779, 0.3838], ["P", 0.8742, 0.6271, 0.3858], ["Ga", 0.0069, 0.2531, 0.3411], ["Ga", 0.2487, 0.9936, 0.3419], ["Ga", 0.998, 0.7483, 0.3411], ["Ga", 0.2497, 0.4979, 0.3426], ["Ga", 0.5022, 0.2541, 0.3409], ["Ga", 0.7503, 0.0012, 0.3399], ["Ga", 0.4957, 0.7509, 0.3421], ["Ga", 0.7505, 0.5042, 0.341], ["P", 0.125, 0.125, 0.2984], ["P", 0.375, 0.375, 0.2984], ["P", 0.125, 0.625, 0.2984], ["P", 0.375, 0.875, 0.2984], ["P", 0.625, 0.125, 0.2984], ["P", 0.875, 0.375, 0.2984], ["P", 0.625, 0.625, 0.2984], ["P", 0.875, 0.875, 0.2984], ["Ga", 0.0, 0.0, 0.2558], ["Ga", 0.25, 0.25, 0.2558], ["Ga", 0.0, 0.5, 0.2558], ["Ga", 0.25, 0.75, 0.2558], ["Ga", 0.5, 0.0, 0.2558], ["Ga", 0.75, 0.25, 0.2558], ["Ga", 0.5, 0.5, 0.2558], ["Ga", 0.75, 0.75, 0.2558], ["P", 0.125, 0.375, 0.2131], ["P", 0.375, 0.125, 0.2131], ["P", 0.125, 0.875, 0.2131], ["P", 0.375, 0.625, 0.2131], ["P", 0.625, 0.375, 0.2131], ["P", 0.875, 0.125, 0.2131], ["P", 0.625, 0.875, 0.2131], ["P", 0.875, 0.625, 0.2131], ["Ga", 0.0, 0.25, 0.1705], ["Ga", 0.25, 0.0, 0.1705], ["Ga", 0.0, 0.75, 0.1705], ["Ga", 0.25, 0.5, 0.1705], ["Ga", 0.5, 0.25, 0.1705], ["Ga", 0.75, 0.0, 0.1705], ["Ga", 0.5, 0.75, 0.1705], ["Ga", 0.75, 0.5, 0.1705], ["P", 0.125, 0.125, 0.1279], ["P", 0.375, 0.375, 0.1279], ["P", 0.125, 0.625, 0.1279], ["P", 0.375, 0.875, 0.1279], ["P", 0.625, 0.125, 0.1279], ["P", 0.875, 0.375, 0.1279], ["P", 0.625, 0.625, 0.1279], ["P", 0.875, 0.875, 0.1279], ["Ga", 0.0007, 0.998, 0.0851], ["Ga", 0.2508, 0.2499, 0.084], ["Ga", 0.9975, 0.5051, 0.0854], ["Ga", 0.2539, 0.7468, 0.0855], ["Ga", 0.498, 0.0024, 0.0848], ["Ga", 0.7547, 0.2437, 0.0857], ["Ga", 0.4999, 0.4991, 0.0847], ["Ga", 0.7486, 0.7504, 0.0833], ["P", 0.1232, 0.3806, 0.0437], ["P", 0.3816, 0.1306, 0.0389], ["P", 0.1222, 0.8656, 0.0443], ["P", 0.3821, 0.6291, 0.0404], ["P", 0.6239, 0.3655, 0.0458], ["P", 0.8818, 0.1232, 0.0407], ["P", 0.6164, 0.8753, 0.0411], ["P", 0.8772, 0.6287, 0.0395], ["Ga", 0.9769, 0.2862, 0.001], ["Ga", 0.2624, 0.9808, 0.0068], ["Ga", 0.0259, 0.7289, 0.9951], ["Ga", 0.2343, 0.5216, 0.0028], ["Ga", 0.5359, 0.2323, 0.9956], ["Ga", 0.7337, 0.0119, 0.0016], ["Ga", 0.4777, 0.775, 0.994], ["Ga", 0.7602, 0.4781, 0.0055], ["O", 0.8667, 0.9056, 0.8823], ["Pr", 0.8039, 0.4154, 0.5251], ["O", 0.9199, 0.4901, 0.8981], ["O", 0.0961, 0.3233, 0.6113], ["O", 0.6076, 0.813, 0.6741], ["O", 0.6515, 0.13, 0.9716], ["O", 0.574, 0.7283, 0.7475], ["Pr", 0.9146, 0.0613, 0.5978], ["Si", 0.0885, 0.2888, 0.5615], ["O", 0.3026, 0.4455, 0.9572], ["Pr", 0.1353, 0.463, 0.899], ["Pr", 0.9061, 0.8322, 0.8146], ["Si", 0.9987, 0.2073, 0.7098], ["O", 0.598, 0.2849, 0.6394], ["O", 0.4804, 0.4241, 0.5845], ["Si", 0.1594, 0.8457, 0.5979], ["Pr", 0.1473, 0.3847, 0.7776], ["Si", 0.2147, 0.6733, 0.8384], ["O", 0.7005, 0.5117, 0.7711], ["O", 0.105, 0.2857, 0.8392], ["Si", 0.7414, 0.3412, 0.6352], ["O", 0.4429, 0.0446, 0.7973], ["Pr", 0.9241, 0.8304, 0.6888], ["O", 0.1399, 0.1412, 0.5623], ["O", 0.7796, 0.4145, 0.6772], ["O", 0.1148, 0.1036, 0.4442], ["Pr", 0.9851, 0.4852, 0.6536], ["O", 0.6107, 0.2366, 0.5175], ["O", 0.0423, 0.3493, 0.706], ["O", 0.666, 0.821, 0.8321], ["Si", 0.2108, 0.6694, 0.6631], ["O", 0.3498, 0.6957, 0.8192], ["O", 0.8695, 0.3884, 0.4508], ["Si", 0.0362, 0.1583, 0.8477], ["O", 0.3353, 0.3483, 0.8871], ["O", 0.6352, 0.5698, 0.5387], ["Pr", 0.4162, 0.1615, 0.8567], ["O", 0.8126, 0.2126, 0.6347], ["Si", 0.4683, 0.3055, 0.6157], ["O", 0.4056, 0.9679, 0.8878], ["O", 0.0044, 0.8282, 0.9476], ["O", 0.7676, 0.0517, 0.5065], ["Pr", 0.7033, 0.1009, 0.6889], ["Pr", 0.6648, 0.5973, 0.6923], ["O", 0.8721, 0.6794, 0.7518], ["Si", 0.3574, 0.4445, 0.6822], ["Pr", 0.3949, 0.3184, 0.519], ["O", 0.1565, 0.5396, 0.8259], ["O", 0.0015, 0.9247, 0.7514], ["O", 0.5345, 0.0051, 0.4821], ["Pr", 0.2232, 0.1424, 0.6319], ["O", 0.873, 0.8883, 0.5507], ["O", 0.2296, 0.6589, 0.8901], ["Si", 0.5916, 0.8554, 0.7229], ["O", 0.1776, 0.0398, 0.9604], ["O", 0.3458, 0.8647, 0.9756], ["O", 0.9482, 0.2727, 0.5461], ["O", 0.5084, 0.3081, 0.9447], ["Si", 0.8411, 0.9194, 0.5028], ["Si", 0.3819, 0.0242, 0.7533], ["O", 0.5925, 0.625, 0.6166], ["O", 0.293, 0.8027, 0.4773], ["Si", 0.5311, 0.5653, 0.5755], ["O", 0.0641, 0.2624, 0.9496], ["O", 0.4132, 0.6472, 0.5608], ["O", 0.6234, 0.1374, 0.873], ["O", 0.1765, 0.3854, 0.5359], ["Pr", 0.1916, 0.9959, 0.5024], ["O", 0.8908, 0.1818, 0.8525], ["O", 0.5666, 0.2767, 0.7524], ["O", 0.4824, 0.512, 0.679], ["Pr", 0.555, 0.6593, 0.8137], ["Si", 0.5987, 0.6085, 0.9293], ["O", 0.5441, 0.7446, 0.9399], ["O", 0.4115, 0.1961, 0.589], ["O", 0.6558, 0.155, 0.4416], ["Pr", 0.1371, 0.6129, 0.5299], ["O", 0.1337, 0.8305, 0.5484], ["Si", 0.1032, 0.0204, 0.7667], ["O", 0.0657, 0.0435, 0.8158], ["Pr", 0.2378, 0.8671, 0.9082], ["Pr", 0.6198, 0.9241, 0.8902], ["O", 0.3612, 0.3213, 0.6517], ["Pr", 0.7544, 0.297, 0.7897], ["Si", 0.8967, 0.918, 0.9309], ["O", 0.3243, 0.7502, 0.6745], ["O", 0.9674, 0.9413, 0.4759], ["Si", 0.8055, 0.5284, 0.8707], ["O", 0.7017, 0.6214, 0.892], ["O", 0.4258, 0.4677, 0.4735], ["O", 0.7723, 0.4288, 0.5969], ["O", 0.2375, 0.5187, 0.6656], ["O", 0.6, 0.8316, 0.5635], ["O", 0.3373, 0.3893, 0.7292], ["O", 0.4907, 0.5248, 0.9087], ["Pr", 0.5171, 0.7632, 0.5041], ["O", 0.1138, 0.7847, 0.8344], ["O", 0.8439, 0.6617, 0.6499], ["Si", 0.6393, 0.1141, 0.4916], ["O", 0.0487, 0.9033, 0.6251], ["O", 0.7301, 0.4054, 0.8562], ["O", 0.9358, 0.579, 0.544], ["O", 0.091, 0.1619, 0.7487], ["O", 0.8434, 0.6124, 0.8289], ["O", 0.7149, 0.9324, 0.7342], ["Si", 0.8411, 0.5599, 0.7792], ["Si", 0.4111, 0.4058, 0.9254], ["O", 0.7676, 0.9081, 0.9559], ["O", 0.922, 0.4356, 0.779], ["O", 0.7565, 0.815, 0.48], ["O", 0.112, 0.0981, 0.8884], ["O", 0.3109, 0.173, 0.4792], ["O", 0.3498, 0.2869, 0.7973], ["O", 0.371, 0.1544, 0.726], ["O", 0.2407, 0.9733, 0.7565], ["O", 0.2801, 0.9336, 0.6049], ["O", 0.1182, 0.6061, 0.9731], ["O", 0.6084, 0.6437, 0.4481], ["O", 0.8053, 0.9672, 0.6479], ["O", 0.1064, 0.6054, 0.456], ["O", 0.0361, 0.1232, 0.67], ["Pr", 0.4637, 0.8082, 0.621], ["O", 0.6525, 0.5494, 0.9703], ["Si", 0.0763, 0.1202, 0.9372], ["O", 0.9363, 0.0643, 0.9411], ["Si", 0.4185, 0.2755, 0.7531], ["Pr", 0.7803, 0.7089, 0.5818], ["O", 0.8428, 0.3573, 0.9767], ["O", 0.1801, 0.6979, 0.6117], ["Pr", 0.7622, 0.2477, 0.9106], ["O", 0.078, 0.6714, 0.685], ["O", 0.4706, 0.9455, 0.7218], ["O", 0.8588, 0.1905, 0.7286]]}, "definitions": "The barrier for holes is the channel's valence edge less the insulator's, and that for electrons is the insulator's conduction edge less the channel's. By our own rule, the glass's valence edge passes over one filled level for every 20 anions, which in oxides usually puts it 0.2 to 0.7 eV under the highest, and with nitrogen can put it further. Its conduction edge passes over up to as many empty levels that are spread over fewer than ten atoms.", "run_times": ["r²SCAN and HSE06 on the channel's crystal in our DFT code (8 atoms): 15 s on 16 vCPUs (AMD EPYC).", "melt, quench and vibrations of the glass with PET-MAD, 6 runs (99 atoms): 2,233 to 3,428 s each on 4 vCPUs (AMD EPYC).", "r²SCAN relaxation of the glass in our DFT code, 6 runs (99 atoms): 174 to 683 s each on 16 vCPUs (AMD EPYC, Intel Xeon).", "levels of the glass in our DFT code, once with HSE06 and twice with dielectric-dependent PBE0, 6 runs (99 atoms): 172 to 386 s each on 16 vCPUs (AMD EPYC, Intel Xeon).", "melt and quench of the insulator on the channel with PET-MAD, 10 runs (221 atoms): 524 to 1,483 s each on 16 vCPUs (AMD EPYC, Intel Xeon).", "r²SCAN relaxation of the stack in our DFT code, 10 runs (221 atoms): 180 to 525 s each on 16 vCPUs (AMD EPYC, Intel Xeon)."]}